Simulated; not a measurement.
{"formula": "HoN", "space_group": "Fm-3m", "property": "relaxed structure and ground state", "method": {"name": "PBEsol", "program": "our DFT code", "in_general": "The crystal is relaxed with density functional theory in our DFT code, a plane-wave PAW code, using PBEsol, a GGA functional, with spin. DFT starts from a learned potential's guess (PET-MAD or PET-OMat) where that lies near the starting structure, and from the starting structure too where the guess goes far. A few collinear magnetic orders are tried wherever a moment survives, and the relaxation keeps the starting symmetry unless such an order lowers it. All this is at 0 K, for perfectly ordered crystals, without zero-point energy, spin–orbit coupling, a Hubbard U or long-range dispersion forces.", "caveats": ["Holding 4f in the core can leave false steps in formation energy against La and Lu, which keep it in the valence. We haven't measured them in PBEsol. A frozen 4f shell overstates the lanthanides' contraction. In our r²SCAN tests against measured cells, insulators' volumes were typically 2% too large with Pr or Nd and 1 to 2% too small with Dy to Tm, against 0.5% too large with Y, La or Lu.", "Our PAW files hold the 4f electrons of Ho in the core, as those of a trivalent ion, so its 4f moments and levels are left out unless a method treats that shell by name."]}, "notes": ["Ho is calculated as trivalent, with its 4f electrons held in the core, so their moment and levels are left out. Its PAW file is pslibrary's, regenerated by Quantum ESPRESSO 7.5's atomic code with an added f projector that was set by agreement with VASP.", "Holding 4f in the core can leave false steps in formation energy against La and Lu, which keep it in the valence. We haven't measured them in PBEsol. A frozen 4f shell overstates the lanthanides' contraction. In our r²SCAN tests against measured cells, insulators' volumes were typically 2% too large with Pr or Nd and 1 to 2% too small with Dy to Tm, against 0.5% too large with Y, La or Lu."], "structure": {"cell": {"a": 4.82}, "sites": [["Ho", "4a", 0, 0, 0], ["N", "4b", 0.5, 0.5, 0.5]], "relaxed_in": "PBEsol", "starting_structure": "a measured one from the Crystallography Open Database", "before_relaxation": {"space_group": "Fm-3m", "cell": {"a": 4.87}, "sites": [["Ho", "4a", 0, 0, 0], ["N", "4b", 0.5, 0.5, 0.5]]}}, "values": {"volume_Å3_per_atom": 13.99, "density_g_per_cm3": 10.62, "formation_energy_eV_per_atom": -1.884, "band_gap_eV": 0.0, "magnetic_order_without_4f_moments": "none"}, "measured": ["Measured at an unlisted temperature: a = 4.870 Å (Child et al., Physical Review 131, 922, 1963; COD 1537714). The relaxed volume is 3.0% smaller."], "notes_on_the_results": {"notes": ["Relaxed HoN: space group Fm-3m, 2 atoms in the primitive cell, 13.99 Å³ per atom, 10.62 g/cm³", "Neighbours: Ho has 6 N at 2.41 Å and 12 Ho at 3.41 Å [HoN₆ octahedron]. N has 6 Ho at 2.41 Å.", "Formation energy: −1.884 eV per atom, from hcp Ho (space group P6_3/mmc) and N₂ molecules.", "Magnetism: no moments. No lower state came from starting with parallel spins. Ho's 4f moment is left out, since its 4f electrons are held in the core.", "Band gap (PBEsol): none, as the valence and conduction bands overlap, by at least 0.08 eV. The density of states at the Fermi level, averaged over about 0.1 eV, is under 0.02 per eV per atom."]}, "run_times": {"this_calculation": ["Our DFT code, PBEsol single point, 4 runs (2 atoms): from 1 s (7×7×7 k-mesh, spin-polarised) to 1 s (12×12×12 k-mesh, spin-polarised, light settings) on 4 vCPUs (AMD EPYC), summing to 4 s.", "Our DFT code, PBEsol relaxation, 2 runs (2 atoms, 4 steps): 2 s (15×15×15 k-mesh) and 3 s (20×20×20 k-mesh) on 4 vCPUs (AMD EPYC).", "Our DFT code, PBEsol single point with band energies, 3 runs (2 atoms, 12×12×12 k-mesh): from 1 s (bands at 232 k-points) to 2 s (bands at 756 k-points) on 4 vCPUs (AMD EPYC), summing to 4 s.", "Together these used 52 vCPU-seconds."]}}